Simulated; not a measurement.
{"material": "amorphous Al₅₈Si₂₅Ti₁₁La₆ oxide", "nominal_atomic_percent": {"Al": 21.64, "La": 2.24, "O": 62.69, "Si": 9.33, "Ti": 4.1}, "how_its_cells_were_made": "The learned potential PET-MAD-S 1.6 cooled 6 melts of about 100 atoms (starting temperature 3800 to 4200 K) at 84 to 93 K/ps, with its pressure corrected to DFT's, to 45% of their starting temperature, and then to 300 K in a few ps. VASP, in r²SCAN+rVV10 without spin, then relaxed each glass's atoms and volume at 0 K. Springs kept the hot anions from pairing. So fast a quench leaves more disorder than a real glass has, and the composition may really crystallise or unmix.", "cell": "Number 5 of 6. One cell's values scatter about the glass's.", "atoms_in_the_cell": {"Al": 22, "La": 2, "O": 64, "Si": 9, "Ti": 5}, "structure": {"method": "A learned potential's quench, last relaxed in r²SCAN+rVV10 by our DFT code.", "cubic_cell_side_angstrom": 10.767, "positions_angstrom": {"Al": [[8.65, 10.32, 0.77], [3.92, 1.82, 8.73], [0.9, 10.15, 1.31], [2.24, 9.21, 5.27], [1.24, 1.44, 4.08], [2.45, 6.21, 3.42], [0.38, 5.12, 9.06], [4.92, 6.65, 1.58], [0.1, 8.24, 7.91], [6.76, 8.98, 2.27], [4.33, 5.01, 5.52], [7.93, 8.87, 5.16], [5.72, 5.36, 9.72], [10.36, 10.44, 6.1], [9.96, 5.16, 0.81], [8.39, 6.16, 8.85], [1.49, 3.53, 6.62], [3.34, 0.41, 2.82], [2.02, 3.66, 0.15], [4.8, 2.29, 0.72], [0.35, 7.16, 4.83], [6.27, 0.78, 2.53]], "La": [[5.36, 8.13, 7.81], [2.24, 7.16, 10.72]], "O": [[0.78, 6.71, 8.49], [2.77, 4.99, 6.58], [0.85, 5.16, 0.21], [3.52, 2.65, 10.32], [2.85, 2.86, 7.67], [0.41, 8.45, 1.5], [2.11, 7.51, 4.56], [9.96, 3.96, 2.15], [6.39, 9.28, 5.95], [7.44, 1.76, 3.41], [7.12, 7.9, 3.81], [5.12, 1.06, 5.53], [9.21, 3.47, 5.15], [9.97, 8.0, 3.82], [1.16, 0.05, 5.24], [10.14, 0.27, 1.36], [7.0, 9.42, 8.51], [1.15, 9.43, 8.65], [4.9, 3.3, 2.16], [3.43, 4.76, 3.99], [8.43, 7.52, 6.19], [8.9, 10.42, 4.95], [0.8, 5.63, 3.54], [3.21, 6.86, 2.05], [4.63, 0.84, 1.75], [9.97, 1.47, 6.52], [9.08, 10.15, 9.94], [7.46, 2.13, 6.19], [9.37, 6.5, 1.63], [8.58, 2.36, 0.5], [1.14, 3.11, 4.99], [5.28, 3.63, 5.74], [4.75, 4.98, 8.27], [6.0, 10.13, 3.52], [3.06, 2.02, 3.7], [6.94, 4.26, 10.25], [6.74, 6.6, 9.05], [3.35, 0.25, 8.75], [5.28, 6.48, 5.37], [0.15, 3.86, 7.71], [10.22, 5.73, 5.48], [4.51, 5.85, 0.07], [9.58, 9.69, 7.47], [0.65, 2.51, 0.2], [3.4, 9.9, 3.97], [1.62, 0.43, 2.52], [0.54, 8.53, 6.12], [5.67, 8.14, 1.3], [5.79, 5.83, 2.85], [8.46, 5.13, 7.33], [2.2, 9.9, 0.18], [10.35, 1.94, 3.48], [9.48, 5.17, 9.84], [5.42, 2.13, 7.93], [6.15, 1.86, 10.51], [8.56, 8.87, 1.82], [8.29, 2.55, 8.73], [7.64, 5.5, 4.74], [3.5, 8.44, 9.25], [3.7, 9.25, 6.31], [2.37, 3.79, 1.87], [9.2, 7.76, 8.81], [7.07, 10.64, 1.34], [2.26, 4.69, 9.28]], "Si": [[7.45, 2.75, 10.14], [8.65, 5.94, 5.93], [3.29, 4.45, 8.07], [3.5, 3.45, 2.95], [5.82, 2.27, 6.38], [9.8, 7.9, 2.22], [6.44, 6.43, 4.16], [8.56, 9.32, 8.69], [2.55, 9.78, 9.33]], "Ti": [[8.64, 1.63, 4.66], [10.52, 4.1, 3.99], [10.15, 2.18, 1.38], [9.12, 2.93, 7.18], [4.97, 10.08, 5.17]]}}, "density": {"method": "The volume that VASP's r²SCAN+rVV10 gave after the learned potential's quench.", "known_error": "It was 4% from the measured density (root mean square) in 45 oxide glasses and dense films.", "g_per_cm3": 3.18}, "thermal_conductivity": {"method": "Calculated by the harmonic theory of Allen and Feldman, in r²SCAN+rVV10 without spin, by our plane-wave PAW DFT code. That relaxed the cell's atoms again at its volume, to 0.003 eV/Å, and found its force constants by perturbation theory, at 500 eV and Γ. They were interpolated to 4×4×4 wavevectors, with the long-ranged forces of the Born charges. A mode's diffusivity sums its couplings to the others by the heat flux, and we gave that sum's delta function a Gaussian's standard deviation of 1.4 meV, which is four spacings of the lower half of the modes. The modes have Bose–Einstein statistics, and the structure is frozen at every temperature. Anharmonicity, the long free paths of sound waves, any electrons' heat and a film's interfaces are left out.", "known_error": "It usually reads low, and it failed its check on films. For about 55 bulk oxide glasses at room temperature, it gave a median 0.8 of the measured value, and 0.65 to 1.1 for eight in ten. About a quarter of those were measured as diffusivities, which we multiplied by our own heat capacities. For 19 oxide and nitride films the median was 0.8 too, but that range was 0.5 to 1.6, and it predicted the changes between one laboratory's films no better than assuming none. In–Zn and In–Ga–Zn oxides read 0.45 to 0.75, and no oxide of Hf or Zr could be checked. Other temperatures are nearly unchecked, and the cold values can be much lower still, as Si₃N₄'s was at 100 K.", "cautions": ["Some of these results are doubtful; see the notes after them."], "at_300_k_w_per_m_k": 1.1, "along_x_y_and_z_at_300_k_w_per_m_k": [1.14, 1.08, 1.07], "by_temperature_w_per_m_k": {"100 K": 0.489, "150 K": 0.716, "200 K": 0.884, "250 K": 1.01, "300 K": 1.1, "400 K": 1.22, "500 K": 1.29, "600 K": 1.33}, "notes_on_the_results": {"cautions": ["In this cell, some interpolated modes away from Γ are imaginary, and are left out."]}}, "dielectric_response": {"method": "Perturbation theory in r²SCAN+rVV10 by our DFT code, on a shifted 2×2×2 mesh, with the ions' part from the harmonic modes at Γ. One soft mode can dominate that part in a cell.", "known_error": "These weren't themselves checked against measurements. In 356 oxide cells both constants were a median 2% above those of a method in VASP, whose static constant erred by about 25% against measured oxides. That one was 1.6 to 1.8 times too high for five of nine films with much La or Zr, and only 0.4 to 0.6 of the four highest measured constants, those of Nb₂O₅, SrTa₂O₆, LaLuO₃ and a bismuth borate.", "electronic_dielectric_constant": 2.98, "static_dielectric_constant": 10.7, "mean_born_charges_e": {"Al": 2.84, "La": 3.99, "O": -1.88, "Si": 3.3, "Ti": 4.03}}, "run_times": ["r²SCAN+rVV10 relaxation, perturbation theory with a field and Allen–Feldman sums in our DFT code (102 atoms): 437 s on 16 vCPUs (AMD EPYC)."]}